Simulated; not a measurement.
{"title": "A matched pair for the selective deposition of Ru: Ru(EtCp)₂, with BuSH as the inhibitor, on TiN(100) and on Si₃N₄", "precursor": "Ru(EtCp)₂ [bis(ethylcyclopentadienyl)ruthenium]", "inhibitor": "BuSH [butanethiol]", "co-reactant": "H₂ [hydrogen]", "series": ["Selective deposition: each precursor, after BuSH [butanethiol], on two surfaces. The first is bare TiN(100), and the second is amorphous Si₃N₄ with 4.3 NH₂ and 4.3 NH per nm²", "Selective deposition: Ru(EtCp)₂ [bis(ethylcyclopentadienyl)ruthenium], after each inhibitor, on two surfaces. The first is bare TiN(100), and the second is amorphous Si₃N₄ with 4.3 NH₂ and 4.3 NH per nm²"], "method": "Plane-wave PAW DFT, on periodic slabs. Learned potentials quenched any glass and proposed the poses and paths, and r²SCAN+rVV10 refined the lowest, so it gives the structures, bond lengths and charges. The other functionals' energies are single points on those structures, with hybrids only where the slab has a gap. A lower pose or path may exist, and only a few sorts of first reaction were searched. On a layer those were up to three sorts at what is left of the surface, and one attack on the inhibitor.", "known_errors": "Such calculations failed our test of whether they predict a measured selectivity. A kinetic rule, which we fixed beforehand, turned their energies into a call of growth on one surface, on the other, or with no selectivity. It was right for 22 of 50 published cases (44%), where always saying “no selectivity” is right for 25. Of the 25 selective cases it got 6 and had 3 backwards, and it called 9 of the other 25 selective. Where all the functionals agreed it was right for 19 of 38. On 24 further cases it got 11, as does that same guess. This tests the slabs, the energies and that rule together, and says nothing of any one energy's accuracy. The simpler comparisons of rates that are given here weren't tested themselves, and neither they nor the methods' agreement should be read as a forecast of whether or where a film grows. Each surface is one small, ideal patch, which is taken to stay as it is. A rate is that of the most reactive site that was found, however scarce, so a face with few such sites can seem as reactive as one with many. Steps, grain boundaries, dirt, later reactions, the precursor's decomposition in the gas and the growth of nuclei are left out, so a ratio of first steps' rates isn't a film's selectivity. This method's transition states missed our check against measurements: r²SCAN+rVV10 put 18 of 19, mostly of small molecules on silicon and metals, lower against the gas than experiments do, and was off by 0.38 eV on average (76% of their mean size, or 3.7 decades in a rate at 250 °C), and rev-vdW-DF2 by 0.30 eV (59%). A second check judged r²SCAN+rVV10's mean errors by pass marks that we fixed beforehand. Its measurements are mostly of small molecules, and its desorptions mostly of weakly bound ones, near 200 K. The 55 free-energy barriers to desorption from metals were 22% off, mostly too high, which passes, but is no better than guessing one value for all (rev-vdW-DF2 was 30% off, mostly too low, and misses). Without Au and Ag r²SCAN+rVV10's error is 32%, which would miss. The 31 on bare oxides and graphite were 18% off, which passes (rev-vdW-DF2 was 29% off, and misses). The 20 prefactors of desorption were 1.5 decades off, mostly too high, which only just passes, but is no better than guessing one value for all. The 16 free-energy barriers to a first reaction on metals were 26% off, mostly too low, which misses (rev-vdW-DF2 was 26% off, mostly too low, and misses). The 14 free-energy barriers to a layer's decomposition on metals were 51% off, mostly too high, which misses, and is no better than guessing one value for all (rev-vdW-DF2 was 50% off, and misses). The worst was four times too high, in a perfect layer that left its fragments no free site, and 3 more layers gave no value. The 10 chances that a precursor reacts at a collision were 4.2 decades off, too high in 8, which misses, and is no better than guessing one value for all (rev-vdW-DF2 was 4.0 decades off, too high in 8, and misses). About half of those references are our estimates from the dose that saturates a face, whereas the calculation is for its best site. The 12 chances that H₂ or CH₄ reacts at a collision with a metal were 1.6 decades off, too high in 12, which passes (rev-vdW-DF2 was 1.0 decades off, too high in 10, and passes). The 43 full layers' densities were 27% off, which misses. On metals the outcome was right for 42 of 43 molecules that react on heating, and 18 of 27 that leave whole, which misses. Another 5 of its slowest cases hadn't ended. No rate was checked for a precursor of Mo, Ru or Hf, on a native oxide, or for any precursor on a layer. The Si₃N₄ slab isn't in its lowest form. The values here count from the slab as it was prepared, unless they say otherwise.", "definitions": "Energies are electronic ones, in eV, with no zero-point term. A binding energy, a top and a reaction energy count from the surface and the molecule apart, and are negative where they lie lower. A reaction's top is its highest saddle, or what stands in for one, and its products may lie higher still. Its barrier is that top above the whole molecule's bound state, as it's given. No barrier was searched between that state and the gas or a path's start, so the desorption barrier is taken as the binding's size. A reaction's values are those of the site where its path was followed, and its product may lie lower at another. A table of the fastest reaction's rates takes each method's own fastest at each temperature. But on a layer each reaction's way in from the gas was followed too, and gives the top where it's the harder step. A layer's loss counts from the intact layer, with any co-reactant apart. It's that of one of the better-held molecules, so a weaker one may go sooner, and the last ones later. A method that has no value for it is given r²SCAN+rVV10's in the fates. Those and the uptakes are a freshly dosed layer's, before any co-reactant. A star marks what is bound to the surface, and ·H a molecule or ligand that has taken up a hydrogen.", "rates": {"about": "Rates are by transition-state theory, from each named method's energies on r²SCAN+rVV10's structures, with a value for each temperature. The spread is the range of the methods' logarithms. rev-vdW-DF2 and optB88-vdW are close kin, so their agreement shows little. Gases are ideal, with their translation, rigid rotation, symmetry number and spin. Calculated vibrations are r²SCAN+rVV10's harmonic ones, of the whole molecule and of the surface's light atoms that it engages. A small imaginary one counts as real, and any under 50 cm⁻¹ is raised to that. Estimated vibrations come from a rule of ours, which turns a gas's rigid motions into soft vibrations and is fitted to calculated ones, so their prefactors are only typical ones. On 919 calculated states, most of them outside that fit, it misses the free energy's thermal part by 12% on average (about 13-fold in a rate at 280 °C), and by far more with bulky ligands, so it's shifted to match a like calculated state where there is one. For a bulky precursor that is bonded or reacting on an insulator's layer, that shift instead comes from fits of ours to how tightly its structure is held, made on about 4,000 calculated states. With each face left out in turn, they miss those states' thermal part by 5% on average (about threefold in a rate at 250 °C). They're less sure in the most crowded states, and at a top that is no saddle. On a conductor's layer the same fits are used, and are less sure, since they were made on insulators. They're corrected there by half of their mean miss on the clean face, for that precursor or else for others. Every site is taken to cover 0.2 nm², to match the calculated one, to ignore its neighbours and to trap each molecule that strikes it while it's empty. Desorption follows from that by detailed balance. “At once” marks a constant over kT/h, about 10¹³ s⁻¹, where this theory fails and no spread is given. A reaction's rate is how fast an unreacted site is converted for good, if that were its only reaction. A product can fall back until its by-product leaves, or until a further step uses it up, which is assumed to take a second. Only the time that a site spends unreacted is counted, so a rate can exceed that step's. A layer's group that leaves as a molecule counts as lost only once it's in the gas. An H atom that splits off an arriving molecule on a metal is assumed not to return. The rate includes the wait for a molecule, so it can't exceed the collisions, and methods that all reach that limit may still differ on the barrier. Tunnelling, other conformers and a weakly bound molecule's free gliding are left out, so the spread isn't the whole error. These are single steps on an ideal face, and not rates of growth.", "celsius": [150, 250, 350], "pressures_Pa": {"precursor": 10, "inhibitor": 100, "co-reactant": 100}}, "surfaces": {"TiN(100)": {"is": "bare TiN(100)", "work_function_eV": {"r²SCAN+rVV10": 2.79}}, "Si₃N₄": {"is": "amorphous Si₃N₄ with 4.3 NH₂ and 4.3 NH per nm²", "note": "This is one patch of 1.2 nm² of one glass, whose sites differ from each other and from other patches'. Its top has tetrahedra that share an edge, which may be unusually reactive.", "slab's_band_edges_from_the_vacuum_eV": {"r²SCAN+rVV10": {"highest_filled": -4.53, "lowest_empty": -0.76}, "HSE06-D3(BJ)": {"highest_filled": -5.15, "lowest_empty": -0.75}}}}, "precursor_on_the_clean_surfaces": {"TiN(100)": {"cell": "1.16 nm², 104 atoms before the gas, 3×3 k-points and 510 eV", "doubts": ["Some of these results are doubtful; see the notes after them."], "whole_molecule": {"held_by": "no bond or hydrogen bond, going by distances", "shortest_distances_Å": {"its C to the face's Ti": 2.78}, "bader_charge_of_the_bound_molecule_e": -0.08, "binding_energy_eV": {"r²SCAN+rVV10": -1.09, "rev-vdW-DF2": -0.86, "optB88-vdW": -1.1, "spread": "0.24 eV (22%)"}, "vibrations": "calculated", "desorption": {"log10_prefactor_per_second_at_250_C": 17.9, "log10_rate_constant_per_second": {"r²SCAN+rVV10": [5.9, 8.2, 9.8], "rev-vdW-DF2": [8.6, 10.4, 11.6], "optB88-vdW": [5.8, 8.2, 9.7], "spread": [2.8, 2.2, 1.9]}}}, "fastest_reaction_by_r²SCAN+rVV10_at_250_C": {"equation": "Ru(EtCp)₂ → C₁₄H₁₇Ru* + H*, by C–H scission, on the face's metal atoms", "doubts": ["Some of these results are doubtful; see the notes after them."], "sort": "scission of one of its C–H bonds on the face's metal atoms", "lengths_at_its_top_Å": {"C–H, parting": 2.07}, "bader_charge_of_the_gas's_atoms_at_its_end_e": -1.14, "reaction_energy_eV": {"r²SCAN+rVV10": -0.68, "rev-vdW-DF2": -0.2, "optB88-vdW": -0.58, "spread": "0.48 eV (71%)"}, "vibrations": "calculated", "log10_prefactor_per_second_at_250_C": 13.2, "notes_on_the_results": {"doubts": ["By r²SCAN+rVV10 at 250 °C its H could return within a second, so its rate holds only if that H is carried off.", "On its path the molecule comes near its periodic image, so the values include that contact.", "Its reaction energy is that of a lower form of the product, to which no way was calculated."]}}, "other_reactions": [{"equation": "Ru(EtCp)₂ → C₁₄H₁₇Ru* + H*, by C–H scission, with the H going to the face's N", "doubts": ["Some of these results are doubtful; see the notes after them."], "r²SCAN+rVV10": {"reaction_energy_eV": -0.38}, "notes_on_the_results": {"doubts": ["At 250 °C its product mostly falls back.", "On its path the molecule comes near its periodic image, so the values include that contact."]}}, {"equation": "Ru(EtCp)₂ → Ru(EtCp)* + EtCp*", "r²SCAN+rVV10": {"reaction_energy_eV": -1.98}}], "notes_on_the_results": {"doubts": ["The program warned of the electronic state or energy of the bound molecule (density in vacuum)."]}}, "Si₃N₄": {"cell": "1.16 nm², 105 atoms before the gas, 1×1 k-points and 510 eV", "doubts": ["Some of these results are doubtful; see the notes after them."], "whole_molecule": {"held_by": "no bond or hydrogen bond, going by distances", "shortest_distances_Å": {"its H to the face's Si": 2.65}, "bader_charge_of_the_bound_molecule_e": -0.01, "binding_energy_eV": {"r²SCAN+rVV10": -0.91, "rev-vdW-DF2": -0.8, "optB88-vdW": -1.08, "HSE06-D3(BJ)": -1.05, "ωB97M-V": -1.04, "spread": "0.28 eV (31%)"}, "vibrations": "calculated", "desorption": {"log10_prefactor_per_second_at_250_C": 17.6, "log10_rate_constant_per_second": {"r²SCAN+rVV10": [8.0, 9.8, 11.0], "rev-vdW-DF2": [9.3, 10.9, 12.0], "optB88-vdW": [6.0, 8.2, 9.7], "HSE06-D3(BJ)": [6.3, 8.5, 9.9], "ωB97M-V": [6.5, 8.6, 10.0], "spread": [3.3, 2.7, 2.3]}}}, "fastest_reaction_by_r²SCAN+rVV10_at_250_C": {"equation": "N–H* + Ru(EtCp)₂ → N–Ru(EtCp)* + EtCpH", "doubts": ["Some of these results are doubtful; see the notes after them."], "sort": "exchange of its EtCp with the face's N–H", "lengths_at_its_top_Å": {"N–H, parting": 1.43, "H–C, forming": 1.29, "Ru–N, forming": 2.11}, "reaction_energy_with_the_by_product_in_the_gas_eV": {"r²SCAN+rVV10": 1.74, "rev-vdW-DF2": 1.67, "optB88-vdW": 1.47, "HSE06-D3(BJ)": 1.69, "ωB97M-V": 1.82, "spread": "0.35 eV (20%)"}, "desorption_barrier_of_the_by_product_eV": {"r²SCAN+rVV10": 0.66, "rev-vdW-DF2": 0.56, "optB88-vdW": 0.74, "HSE06-D3(BJ)": 0.54, "ωB97M-V": 0.48, "spread": "0.26 eV (39%)"}, "vibrations": "calculated", "log10_prefactor_per_second_at_250_C": 12.3, "notes_on_the_results": {"doubts": ["A stretch of its way has no located saddle, and a higher one may lie there.", "A path with a saddle 0.18 eV lower was passed over, for its poorer product or its other stages."]}}, "notes_on_the_results": {"doubts": ["The bound molecule comes within 2.7 Å of its periodic image, so its energy includes that contact."]}}}, "inhibitor_on_the_clean_surfaces": {"TiN(100)": {"cell": "1.16 nm², 104 atoms before the gas, 3×3 k-points and 510 eV", "whole_molecule": {"held_by": "1 bond between its S and the face's Ti", "shortest_distances_Å": {"its S to the face's Ti": 2.68}, "bader_charge_of_the_bound_molecule_e": -0.04, "binding_energy_eV": {"r²SCAN+rVV10": -1.06, "rev-vdW-DF2": -0.93, "optB88-vdW": -1.07, "spread": "0.14 eV (13%)"}, "vibrations": "calculated", "desorption": {"log10_prefactor_per_second_at_250_C": 17.6, "log10_rate_constant_per_second": {"r²SCAN+rVV10": [6.0, 8.3, 9.8], "rev-vdW-DF2": [7.6, 9.6, 10.8], "optB88-vdW": [5.9, 8.2, 9.7], "spread": [1.7, 1.4, 1.1]}}}, "fastest_reaction_by_r²SCAN+rVV10_at_250_C": {"equation": "BuSH → SBu* + H*, by S–H scission, with the H going to the face's N", "doubts": ["Some of these results are doubtful; see the notes after them."], "sort": "scission of its S–H bond at the face's N", "lengths_at_its_top_Å": {"S–H, parting": 1.55, "H–N, forming": 1.45}, "bader_charge_of_the_gas's_atoms_at_its_end_e": -0.27, "vibrations": "calculated and estimated", "log10_prefactor_per_second_at_250_C": 13.4, "notes_on_the_results": {"doubts": ["By r²SCAN+rVV10 at 250 °C its H could return within a second, so its rate holds only if that H is carried off."]}}, "other_reactions": [{"equation": "BuSH → SBu* + H*, by S–H scission, on the face's metal atoms"}, {"equation": "BuSH → SH* + C₄H₉*"}]}, "Si₃N₄": {"cell": "1.16 nm², 105 atoms before the gas, 1×1 k-points and 510 eV", "whole_molecule": {"held_by": "1 hydrogen bond between its H and the face's N and 1 hydrogen bond between its S and the face's H", "shortest_distances_Å": {"its H to the face's N": 2.03, "its S to the face's H": 2.5}, "bader_charge_of_the_bound_molecule_e": -0.04, "binding_energy_eV": {"r²SCAN+rVV10": -0.77, "rev-vdW-DF2": -0.71, "optB88-vdW": -0.87, "HSE06-D3(BJ)": -0.88, "ωB97M-V": -0.77, "spread": "0.17 eV (22%)"}, "vibrations": "calculated", "desorption": {"log10_prefactor_per_second_at_250_C": 17.4, "log10_rate_constant_per_second": {"r²SCAN+rVV10": [9.4, 10.9, 11.9], "rev-vdW-DF2": [10.1, 11.5, 12.4], "optB88-vdW": [8.2, 9.9, 11.1], "HSE06-D3(BJ)": [8.0, 9.8, 11.0], "ωB97M-V": [9.4, 10.9, 11.9], "spread": [2.1, 1.7, 1.4]}}}, "fastest_reaction_by_r²SCAN+rVV10_at_250_C": {"equation": "NH₂* + BuSH → SBu* + NH₃", "sort": "condensation of its S–H with the face's N–H group", "lengths_at_its_top_Å": {"S–H, parting": 2.42, "H–N, forming": 1.02, "Si–S, forming": 2.84}, "reaction_energy_with_the_by_product_in_the_gas_eV": {"r²SCAN+rVV10": -0.19, "rev-vdW-DF2": -0.22, "optB88-vdW": -0.29, "HSE06-D3(BJ)": -0.34, "ωB97M-V": -0.2, "spread": "0.15 eV (79%)"}, "the_same_with_the_product_settled_to_a_lower_form_which_the_rates_do_not_use_eV": {"r²SCAN+rVV10": -0.32, "rev-vdW-DF2": -0.33, "optB88-vdW": -0.42, "HSE06-D3(BJ)": -0.46, "ωB97M-V": -0.36, "spread": "0.14 eV (44%)"}, "desorption_barrier_of_the_by_product_eV": {"r²SCAN+rVV10": 0.54, "rev-vdW-DF2": 0.51, "optB88-vdW": 0.57, "HSE06-D3(BJ)": 0.56, "ωB97M-V": 0.55, "spread": "0.06 eV (11%)"}, "vibrations": "calculated", "log10_prefactor_per_second_at_250_C": 11.6}, "other_reactions": [{"equation": "BuSH → SBu* + H*, by S–H scission, opening one of the face's Si–N bonds", "notes_on_the_results": {"doubts": ["At 250 °C its product mostly falls back."]}}]}}, "inhibitor_layers": {"TiN(100)": {"form": "a layer of C₄H₉S from BuSH, held by S–Ti bonds (BuSH → C₄H₉S* + ½ H₂)", "doubts": ["Some of these results are doubtful; see the notes after them."], "molecules_in_the_cell": 10, "molecules_per_nm2": 5.6, "height_Å": 7.6, "bonds_to_the_face": {"S–Ti": {"for_each_molecule": 1.8, "mean_Å": 2.59}}, "share_of_the_face_hidden_from_above": 1.0, "widest_opening_from_above_Å": 0.1, "widest_opening_with_one_missing_Å": 0.3, "energy_of_adding_the_first_eV": {"r²SCAN+rVV10": -1.57, "rev-vdW-DF2": -1.33, "optB88-vdW": -1.49, "spread": "0.24 eV (15%)"}, "loss_by_heat": {"equation": "C₄H₉S* → C₄H₉* + S*", "doubts": ["Like thiolates on this face pass their alkyl to a neighbour's S, over far lower tops. No such path was calculated here, so the layer may go sooner than this.", "Some of these results are doubtful; see the notes after them."], "reaction_energy_eV": {"r²SCAN+rVV10": 2.25, "rev-vdW-DF2": 2.47, "optB88-vdW": 2.38, "spread": "0.22 eV (10%)"}, "vibrations": "calculated and estimated", "notes_on_the_results": {"doubts": ["By r²SCAN+rVV10 at 250 °C its product mostly falls back, so its rate of crossing is an upper limit on its decomposing by this path.", "A stretch of its way has no located saddle, and a higher one may lie there.", "In C₄H₉S* → C₄H₉* + S* nothing was followed to the gas. Its products lie where the path ended, which may be far above their lowest places. So the molecule may decompose nearly as fast as it crosses that top.", "The layer is crowded, in that its weakest molecule gains up to 0.6 eV less than a lone one in r²SCAN+rVV10. Any one molecule's loss can relieve that, so a fast loss may only thin the layer."]}}, "loss_by_H₂": {"equation": "C₄H₉S* + H₂ → BuSH + H* (one of its paths)", "doubts": ["Some of these results are doubtful; see the notes after them."], "vibrations": "calculated", "notes_on_the_results": {"doubts": ["A stretch of its way has no located saddle, and a higher one may lie there.", "This is of H₂'s binding. No bound state of the whole molecule was found.", "The layer is crowded, in that its weakest molecule gains up to 0.6 eV less than a lone one in r²SCAN+rVV10. Any one molecule's loss can relieve that, so a fast loss may only thin the layer."]}}, "notes_on_the_results": {"doubts": ["The program warned of the cell with 8 molecules (density in vacuum).", "The program warned of the cell with 10 molecules (density in vacuum).", "The program warned of the cell with 11 molecules (density in vacuum)."]}}, "Si₃N₄": {"height_Å": 4.0, "bonds_to_the_face": {"S–Si": {"for_each_molecule": 1.0, "mean_Å": 2.16}}, "share_of_the_face_hidden_from_above": 0.75, "widest_opening_with_one_missing_Å": 5.9, "face's_protons_left_in_the_cell": {"N–H": 9}, "energy_of_adding_the_first_eV": {"r²SCAN+rVV10": -0.42, "rev-vdW-DF2": -0.42, "optB88-vdW": -0.54, "HSE06-D3(BJ)": -0.61, "ωB97M-V": -0.45, "spread": "0.19 eV (45%)"}, "notes_on_the_results": {"doubts": ["By r²SCAN+rVV10 this form wouldn't be taken up in 100 s at 100 Pa and then stay for a second, between 100 and 300 °C, so the layer may not form."]}}}, "precursor_on_a_full_layer": {"TiN(100)": {"cell": "1.78 nm², with 300 atoms in the slab and its layer, 2×2 k-points and a cutoff of 510 eV", "not_searched": ["The clean face's reaction Ru(EtCp)₂ → Ru(EtCp)* + EtCp* wasn't searched here.", "The clean face's reaction Ru(EtCp)₂ → C₁₄H₁₇Ru* + H*, by C–H scission, with the H going to the face's N wasn't searched here."], "whole_molecule": {"held_by": "no bond or hydrogen bond, going by distances", "shortest_distances_Å": {"its Ru to an inhibitor's H": 3.15}, "height_of_its_Ru_above_the_undisturbed_layer's_highest_heavy_atom_Å": 3.5, "bader_charge_of_the_bound_molecule_e": 0.01, "binding_energy_eV": {"r²SCAN+rVV10": -0.49, "rev-vdW-DF2": -0.41, "optB88-vdW": -0.62, "spread": "0.21 eV (43%)"}, "vibrations": "estimated", "desorption": {"log10_rate_constant_per_second": {"r²SCAN+rVV10": ["at once", "at once", "at once"], "rev-vdW-DF2": ["at once", "at once", "at once"], "optB88-vdW": [12.2, "at once", "at once"]}}}, "notes_on_the_results": {"doubts": ["The search met a form of the layer that lies 0.61 eV below the one that it was given, and its energies count from that."]}}, "Si₃N₄": "It wasn't calculated, since this layer isn't shown to stay at any of these temperatures, by any of the methods."}, "precursor_on_a_layer_with_one_molecule_missing": {"TiN(100)": {"cell": "1.78 nm², with 286 atoms in the slab and its layer, 2×2 k-points and a cutoff of 510 eV", "not_searched": ["The clean face's reaction Ru(EtCp)₂ → Ru(EtCp)* + EtCp* wasn't searched here.", "The clean face's reaction Ru(EtCp)₂ → C₁₄H₁₇Ru* + H*, by C–H scission, with the H going to the face's N wasn't searched here."], "whole_molecule": {"held_by": "no bond or hydrogen bond, going by distances", "shortest_distances_Å": {"its H to an inhibitor's H": 2.2}, "height_of_its_Ru_above_the_undisturbed_layer's_highest_heavy_atom_Å": 2.5, "bader_charge_of_the_bound_molecule_e": 0.01, "binding_energy_eV": {"r²SCAN+rVV10": -0.62, "rev-vdW-DF2": -0.56, "optB88-vdW": -0.84, "spread": "0.28 eV (45%)"}, "vibrations": "estimated", "desorption": {"log10_rate_constant_per_second": {"r²SCAN+rVV10": [12.2, "at once", "at once"], "rev-vdW-DF2": [12.9, "at once", "at once"], "optB88-vdW": [9.6, 11.3, 12.4], "spread": [3.3, null, null]}}}, "notes_on_the_results": {"doubts": ["The search met a form of the layer that lies 0.19 eV below the one that it was given, and its energies count from that."]}}, "Si₃N₄": "It wasn't calculated, since this layer isn't shown to stay at any of these temperatures, by any of the methods."}, "comparison": {"about": "These are calculated steps on ideal slabs, and no forecast of whether or where a film grows, even where the methods agree. A rule that we built on such steps called 22 of 50 published cases of selective deposition rightly (44%), where always saying “no selectivity” gets 25. What follows comes from the same states as the rates above. The precursor's uptake is how often an empty site gains it for at least a second. Where the bound molecule stays that long, every collision is assumed to count, less any that a calculated saddle before that state turns back. Otherwise it's the collisions times the chance of its likeliest reaction that leaves its central atom there. It has a range where a product can fall back or carry that atom off, or where the whole molecule, if it ignored its neighbours, would fill most sites but leaves within a second, as the further step that uses that state up takes a second or no time. Where r²SCAN+rVV10 has a by-product leave within that second, its calculated exit is the further step, and gives no range. By our own criterion the inhibitor stays where a lone molecule takes the layer's form within 100 s at 100 Pa, and then can't return to the gas within a second. A form that loses an H to a metal, or an acidic one to a bare metallic nitride's N or a metal's adsorbed O (whose hop to the metal is assumed), stays instead unless it's over 0.2 eV uphill in free energy, with that H adsorbed or gone as H₂ at 0.1 Pa, and always where we lack the H's energy. The layer is then taken to be complete, unless heat removes one of its molecules, or takes one over the top of a scission on a metal (other than a β hydrogen's), within a second, which may only thin it, and the precursor then has no rate. Nor has it where a form that wouldn't last crosses such a top, or loses one of two fragments other than H, sooner than it returns to the gas. Otherwise, where no form stays the surface is taken to be clean, though a few molecules may still break there, and where only another form does, whose layer wasn't calculated, the precursor has no rate. A layer is full by our own cut-off on what a further molecule gains, and a missing molecule's site is as it was before the inhibitor came. Further bonds, cross-links and reactions of a molecule's leftover ligands are left out, and only a few sorts of loss were searched. A form that has given off a by-product is assumed not to return, though on a hydroxylated oxide it might, by taking a neighbouring OH's proton.", "the_inhibitor's_fate": {"TiN(100)": {"note": "These leave out a possible way of decomposing, which wasn't searched.", "r²SCAN+rVV10": ["stays", "stays", "stays"], "rev-vdW-DF2": ["stays", "stays", "stays"], "optB88-vdW": ["stays", "stays", "stays"]}, "Si₃N₄": {"r²SCAN+rVV10": ["reacts too slowly to stay", "reacts too slowly to stay", "reacts too slowly to stay"], "rev-vdW-DF2": ["reacts too slowly to stay", "reacts too slowly to stay", "reacts too slowly to stay"], "optB88-vdW": ["reacts too slowly to stay", "reacts too slowly to stay", "reacts too slowly to stay"], "HSE06-D3(BJ)": ["reacts too slowly to stay", "reacts too slowly to stay", "reacts too slowly to stay"], "ωB97M-V": ["reacts too slowly to stay", "reacts too slowly to stay", "reacts too slowly to stay"]}}, "log10_of_the_precursor's_uptake_on_TiN(100)_over_that_on_Si₃N₄": {"without the inhibitor": {"r²SCAN+rVV10": ["16.6 to 21.8", "13.5 to 17.7", "11.4 to 15.0"], "rev-vdW-DF2": ["14.8 to 18.7", "12.1 to 15.2", "10.2 to 12.9"], "optB88-vdW": ["14.2 to 17.1", "11.6 to 13.9", "9.8 to 11.8"], "spread": [4.7, 3.8, 3.2]}}, "at_250_C": {"the inhibitor": "By r²SCAN+rVV10, on TiN(100) the inhibitor stays, and on Si₃N₄ it reacts too slowly to stay. On TiN(100) the layer's form lasts only if the H that it loses is carried off. On TiN(100) the layer may decompose far sooner than calculated, by a scission that wasn't searched. On Si₃N₄ the inhibitor would react in about 10^4.7 s, so a longer dose or a slightly lower barrier would leave some of it.", "without the inhibitor": "By r²SCAN+rVV10, on TiN(100) the precursor is taken up by reacting (Ru(EtCp)₂ → C₁₄H₁₇Ru* + H*, by C–H scission, on the face's metal atoms), at about 10^-3 s⁻¹, or at about 10^1 s⁻¹ if the product of another path (Ru(EtCp)₂ → C₁₄H₁₇Ru* + H*, by C–H scission, with the H going to the face's N), which can fall back, is used up at once. On TiN(100) that holds only if the H that it loses doesn't return. On Si₃N₄ the precursor is taken up by reacting (N–H* + Ru(EtCp)₂ → N–Ru(EtCp)* + EtCpH), at under 10^-10 s⁻¹. On Si₃N₄ part of that reaction's way has no calculated top, so the rate may be too high. On Si₃N₄ that reaction may have an easier way than the one that is given, so the rate may be too low. Its calculated uptake is at least tenfold faster on TiN(100) by all 3 methods."}}, "run_times": {"about": "Measured hours of all the calculations that this pair draws on, most of which other records share. A card is a GPU.", "programs": ["dft", "dft", "PET-MAD-S 1.6.0", "simple-dftd3 1.7"], "r²SCAN+rVV10": {"core_hours": 2151.9, "card_hours": 0.33}, "rev-vdW-DF2": {"core_hours": 183.19}, "optB88-vdW": {"core_hours": 205.02}, "HSE06-D3(BJ)": {"core_hours": 0.26, "card_hours": 0.1}, "ωB97M-V": {"core_hours": 0.75, "card_hours": 0.17}, "searches, and other runs": {"core_hours": 1024.68, "card_hours": 0.23}}}